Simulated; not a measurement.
{"formula": "AgZnAl14", "space_group": "Amm2", "property": "optical response and colour of a metal", "method": {"name": "r²SCAN", "program": "dft", "known_error": "In our tests on 21 metals, its reflectance near 633 nm missed the measured one by 4 percentage points in the median, but by 19 to 28 in copper, TiN and AuAl₂, and in an earlier test by 38 in VN."}, "notes": ["The spectrum is that of independent particles, without local fields or spin–orbit coupling. The free electrons' damping isn't calculated, but taken as 0.1 eV. The transitions between bands are smeared by 0.1 eV, and their lifetimes, which would smooth peaks and dips, are left out.", "A reflectance is a flat surface's at normal incidence, and the colour is that of its mirror reflection in daylight. They and ε are means over polarisations. The film is free-standing and has that mean ε, and the sunlight is AM1.5G. The sphere is far smaller than the wavelength, and a value for a range is a mean over photon energy.", "The lowest plasmon is taken as the first energy at which ε₁ rises through zero with an ε₂ under 2, or under 5 if that zero is sharp. The strongest peak of energy loss can lie far higher. Over 8 eV ε₁ often grazes zero, so the plasmon can be many eV wide, and another zero could have counted. Its energy hasn't been tested against measurement."], "structure": {"cell": {"a": 9.277, "b": 5.667, "c": 9.733}, "sites": [["Ag", "2a", 0, 0, 0], ["Zn", "2a", 0, 0, 0.4997], ["Al", "2b", 0.5, 0, 0.1654], ["Al", "2b", 0.5, 0, 0.6656], ["Al", "4c", 0.2497, 0, 0.3331], ["Al", "4c", 0.2505, 0, 0.8318], ["Al", "4d", 0, 0.2491, 0.2511], ["Al", "4e", 0.5, 0.2503, 0.4163], ["Al", "8f", 0.2487, 0.2479, 0.5835]], "relaxed_in": "r²SCAN", "starting_structure": "a calculated one from the Alexandria database"}, "values": {"unscreened_plasma_energy_of_free_electrons_eV": 7.84, "least_unscreened_plasma_energy_over_polarisations_eV": 7.55, "polarisation_of_plasmon_and_onset": "none, as they are those of the mean ε", "lowest_plasmon_eV": 15.64, "interband_onset_eV": null, "reflectance_percent": {"450 nm": 91, "550 nm": 90, "633 nm": 89, "650 nm": 89}, "permittivity_at_633_nm": {"ε1": -58, "ε2": 29}, "interband_ε2": {"0.5 eV": 215, "0.75 eV": 164, "1 eV": 111, "1.25 eV": 72, "1.5 eV": 56, "2 eV": 27, "3 eV": 6.9, "5 eV": 1.5}, "plasmonic_quality_−ε1/ε2_at_633_nm": 2.0, "colour_CIELAB": {"L*": 96, "a*": 0, "b*": 0, "C*": 1}, "sunlight_absorbed_by_an_opaque_piece_percent": 11, "daylight_through_a_10_nm_film_percent": 8, "width_of_hyperbolic_range_eV": 0.0, "absorption_of_a_small_sphere_in_water_um2_per_um3": {"400 to 700 nm": 2.7, "700 to 1350 nm": 0.9}, "mean_interband_ε2_from_800_to_2500_nm": 116}, "ground_state": {"method": "r²SCAN", "program": "dft", "energy_above_hull_meV_per_atom": 36, "magnetic_order": "none"}, "notes_on_the_results": {"notes": ["The free electrons' plasma energy is 7.84 eV (8.1 along a, 7.9 along b and 7.5 along c). With the transitions between bands, the lowest plasmon lies at 15.64 eV, where the mean ε₁ rises through zero and ε₂, with the free electrons' part, is 0.18.", "The mean ε₂ of the transitions between bands is already over 1 at 0.3 eV, the lowest energy that is looked at, so no onset is given. A clear window, in which it stays under 1 just above the plasmon, is looked for only where the plasmon lies under 5 eV.", "The absorption of a small sphere of it in water has no strong, clear peak between 0.5 and 5 eV, but rises to 30 μm² per μm³ by 5 eV. The sphere's plasmon needs ε₁ near −3.5 and a small ε₂."]}, "run_times": {"this_property": ["r²SCAN single point with independent-particle optics (16 atoms, 256 k-points, 120 bands, k·p interpolation between the k-points): 57 s on 16 vCPUs (AMD EPYC)."]}}